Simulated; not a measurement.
{"title": "Diffusion of Mn through NbB₂, by Nb vacancies", "series": ["Guests in NbB₂, on the Nb site", "Mn in conducting borides, oxides and phosphides, on a metal's site"], "method": "Plane-wave PAW DFT in our DFT code, in a neutral periodic cell of the ideal crystal, of fixed size, at 0 K, with no zero-point energy or spin–orbit coupling. The learned potential PET-OMat-S 1.0 proposed starting structures, and gives none of the values. r²SCAN relaxed them with quicker settings: a 2×2×2 k-mesh, a smearing of 0.2 eV, coarser grids, larger cores for a host's late metals, and plane waves that fade out around 390 eV. r²SCAN's energies are single points at those structures, on a 6×6×5 mesh (interpolated from a coarser one) with that cutoff at 510 eV and a search for lower electronic and magnetic states, and are extrapolated from a smearing of 0.1 eV to none. PBEsol, RPBE and optB86b-vdW gave single points on the coarse mesh, with spin only where r²SCAN has moments and with those structures stretched to each one's own lattice, and take r²SCAN's correction for the mesh.", "search": "The potential found 10 forms and tried 81 paths between them. r²SCAN then made 20 relaxations, screened the saddles that could matter by single points, and made 11 climbing-image elastic bands, from bent starts. No saddle's vibrations were calculated. The search allows one vacancy, within 5.6 Å of the guest, and at most one host atom on a wrong site, so it leaves out clusters of vacancies. This is diffusion through the perfect lattice, while in a real film grain boundaries are often much faster.", "definitions": "The migration barrier is the highest saddle of the lowest path found on which the guest can travel without end, over the defect's lowest form. The pair has to travel as a whole, so the vacancy must also get round the guest, or leave it and come back. A binding energy is positive where the two attract. The activation energies are the highest saddle over the lone guest on its site, with and without the cost of making the vacancy, and hold at low temperature while few guests are paired. But where a vacancy costs less than the binding energy, most guests on these sites are paired in equilibrium, so the one with equilibrium vacancies counts from the pair, and equals the migration barrier. Clusters aren't allowed for. A guest that prefers another sort of site has to pay that difference too. A removed host atom joins its own pure element (body-centred cubic Nb; α-rhombohedral B), so energies for different sites aren't for one equilibrium. A relaxation volume is by how much the defect would swell the crystal at a fixed shape (which the bulk modulus also assumes), and directions are on the conventional cell's three axes.", "known_errors": "Against measurements, the main method's activation energies with equilibrium vacancies, taken at a pure element's chemical potential or midway between the two and not at these records' narrower limits, were 51% off on average (2.25 eV, and at worst 101% too high, for Mo in MoSi₂) for 10 cases in TiC, ZrC, NbC, NiAl, MoSi₂, TiSi₂, CoSi₂ and TiN, and 9 were too high. That misses our mark for the values. The other functionals erred alike. The cell's size and the search's limits explain a part. The rest, which wasn't tested, is probably that real samples are off stoichiometry, and diffuse by clusters of defects or along boundaries. So diffusion in a real film may be many decades faster. The barrier wasn't checked apart from the other terms. In tests, a final mesh 1.6 times as dense moved 9 barriers by 0.01 eV on average (0.4% of their size, and 0.03 eV at most), and 21 vacancies' formation energies by 0.03 eV on average (1.4% of their size, and 0.13 eV at most). Cells of twice the size moved 14 barriers by 0.09 eV on average (3.0% of their size, and 0.39 eV at most), and 12 vacancies' formation energies by 0.07 eV on average (2.3% of their size, and 0.29 eV at most). VASP in our DFT code's place moved 7 barriers by 0.01 eV on average (0.3% of their size, and 0.02 eV at most), and 4 vacancies' formation energies by 0.01 eV on average (0.3% of their size, and 0.02 eV at most). The search can miss a lower path or form. Of 53 routes that a test searched again, twice as hard and with other potentials, 4 ended with a saddle or a resting form over 0.1 eV lower, and 2 with one that much higher, by up to 23% of the barrier. Binding energies are less sure in proportion. The denser mesh moved 7 of them by 0.03 eV on average (9% of their size, and 0.06 eV at most), and the larger cells moved 10 by 0.04 eV (10%, and 0.14 eV at most).", "doubts": ["Some of these results are doubtful; see the notes after them."], "host": {"name": "NbB₂", "structure": "AlB₂ type", "space_group": "P6/mmm (191)", "r²SCAN lattice constants, Å": [3.102, 3.102, 3.324], "r²SCAN bulk modulus, GPa": 297, "supercell": "192 sites, at least 12.41 Å from their images", "formation energy, eV per atom": {"r²SCAN": -0.75, "PBEsol": -0.79, "RPBE": -0.71, "optB86b-vdW": -0.74}, "r²SCAN mean Bader charges, e": {"Nb": 1.42, "B": -0.71}}, "values": {"migration barrier, eV": {"r²SCAN": 5.4, "PBEsol": 5.34, "RPBE": 5.06, "optB86b-vdW": 5.07}, "vacancy's formation energy, eV": {"against pure Nb": {"r²SCAN": 1.35, "PBEsol": 1.87, "RPBE": 1.36, "optB86b-vdW": 1.57}}, "binding energy of the lowest pair, eV": {"r²SCAN": 0.02, "PBEsol": -0.01, "RPBE": 0.0, "optB86b-vdW": 0.0}, "activation energy at a fixed concentration of vacancies, eV": {"r²SCAN": 5.38, "PBEsol": 5.35, "RPBE": 5.05, "optB86b-vdW": 5.08}, "r²SCAN binding energy of a pair 5.37 Å apart, eV": 0.02, "the path's highest hop that moves the guest": {"in which": "the guest moves 2.86 Å", "its top over the lowest pair, eV": {"r²SCAN": 2.03, "PBEsol": 2.15, "RPBE": 1.91, "optB86b-vdW": 2.01}}, "directions": "That barrier is for travel within the (0 0 1) plane or any equivalent. A vacancy that goes further than 5.6 Å from the guest wasn't tried, and might open more directions at that barrier.", "migration barrier in all three dimensions (an upper bound), eV": {"r²SCAN": 7.92, "PBEsol": 7.32, "RPBE": 7.09, "optB86b-vdW": 7.1}, "agreement": "r²SCAN, PBEsol, RPBE and optB86b-vdW put the migration barrier from 5.06 to 5.40 eV, a spread of 6% of r²SCAN's value."}, "rates": {"about": "Each is log₁₀ of a rate in s⁻¹, as ν exp(−E/kT) with that functional's energy. ν is 5.3 THz, the frequency in a sine-shaped well of the limiting hop's r²SCAN height, length and mass. That leaves out the entropy and the number of equivalent hops, which can add two or more decades, and an error of 0.1 eV is 0.75 decades at 400 °C.", "one pair's passages over the highest saddle": {"100 °C": {"r²SCAN": -60.3, "PBEsol": -59.5, "RPBE": -55.6, "optB86b-vdW": -55.8}, "400 °C": {"r²SCAN": -27.7, "PBEsol": -27.3, "RPBE": -25.1, "optB86b-vdW": -25.2}, "800 °C": {"r²SCAN": -12.7, "PBEsol": -12.4, "RPBE": -11.0, "optB86b-vdW": -11.1}}}, "the lowest form, in r²SCAN": {"form": "The guest is on a site of Nb, 0.01 Å from its centre. Empty site: Nb (5.4 Å from the guest).", "guest's nearest atoms' distances, Å": {"B": [2.42, 2.42, 2.42, 2.42, 2.42, 2.42, 2.43, 2.43, 2.43, 2.43, 2.43, 2.43], "Nb": [3.1, 3.1, 3.1, 3.1, 3.11, 3.11]}, "guest's Bader charge, e": 1.06, "guest's Bader volume, Å³": 9.1, "guest's moment, μB": 3.56, "relaxation volume, Å³": -6.2, "atoms around the guest (x y z from it, Å)": "B -1.53 -0.88 -1.65; B 1.53 -0.88 -1.65; B -1.53 -0.88 1.65; B 1.53 -0.88 1.65; B 0.00 -1.78 -1.65; B 0.00 -1.78 1.65; B 1.54 0.90 -1.65; B -1.54 0.90 -1.65; B -1.54 0.90 1.65; B 1.54 0.90 1.65; B 0.00 1.79 -1.65; B 0.00 1.79 1.65; Nb -1.54 -2.69 0.00; Nb 1.54 -2.69 0.00; Nb -3.10 0.01 0.00; Nb 3.10 0.01 0.00; Nb -1.55 2.70 0.00; Nb 1.55 2.70 0.00; Nb 0.00 0.00 -3.34; Nb 0.00 0.00 3.34"}, "the highest saddle, in r²SCAN": {"on a hop in which": "an atom of Nb moves 3.07 Å", "that atom's nearest atoms' distances, Å": {"B": [2.08, 2.08, 2.31, 2.31, 2.49, 2.49, 2.49, 2.49], "Mn": [2.52]}, "guest's nearest atoms' distances, Å": {"B": [2.2, 2.2, 2.3, 2.3, 2.3, 2.3, 2.58, 2.58, 2.59, 2.59], "Nb": [2.52, 2.8, 2.8]}, "guest's Bader charge, e": 0.75, "guest's Bader volume, Å³": 9.3, "guest's moment, μB": 2.85, "relaxation volume, Å³": 0.0, "guest's moment in the other methods, μB": {"PBEsol": 1.71, "RPBE": 2.19, "optB86b-vdW": 1.92}, "atoms around the guest (x y z from it, Å)": "B 0.00 1.40 -1.69; B 0.00 1.40 1.69; B 1.51 0.47 -1.66; B -1.51 0.47 -1.66; B 1.51 0.47 1.66; B -1.51 0.47 1.66; Nb 0.00 -2.52 0.00; B 1.47 -1.35 -1.64; B -1.47 -1.35 -1.64; B -1.47 -1.35 1.64; B 1.47 -1.35 1.64; Nb 1.57 2.33 0.00; Nb -1.57 2.33 0.00; B 0.00 -2.21 -2.06; B 0.00 -2.21 2.06; Nb 3.02 -0.45 0.00; Nb -3.02 -0.45 0.00; Nb 0.00 -0.38 -3.42; Nb 0.00 -0.38 3.42"}, "path": {"about": "Energies here are r²SCAN's with the quicker settings, over form A, which is the lowest with the final ones. These hops can be repeated without end, and each round advances the guest by 1.55 Å along [1 1 0] on average.", "forms": {"A": {"energy, eV": 0.0, "form": "The guest is on a site of Nb, 0.01 Å from its centre. Empty site: Nb (5.4 Å from the guest)."}, "B": {"energy, eV": 0.24, "form": "The guest is on a site of Nb, 0.12 Å from its centre. Empty site: Nb (3.0 Å from the guest)."}}, "hops": [{"from": "B", "to": "B", "in which": "an atom of Nb moves 3.07 Å", "top, eV": 5.34}, {"from": "B", "to": "B", "in which": "the guest moves 2.86 Å", "top, eV": 2.01}]}, "notes_on_the_results": {"doubts": ["In r²SCAN this ideal crystal would gain by forming vacancies at any chemical potentials, so a real one probably differs from it, and nothing is given for an equilibrium.", "A host atom's hop limits the path, and atoms can take wrong sites well under its top. Cycles with two host atoms on wrong sites weren't tried, so the barrier is an upper bound."]}, "run_times": ["r²SCAN relaxation of the perfect supercell, in our DFT code (192 atoms): 84 s on 16 vCPUs (AMD EPYC).", "r²SCAN single points at the full cutoff, on the fine mesh with a search for lower electronic states, and on the coarse mesh, in our DFT code, 2 runs (191 to 192 atoms): 463 to 1,303 s each on 32 vCPUs (AMD EPYC, Intel Xeon).", "single points in PBEsol, RPBE, optB86b-vdW, in our DFT code, 2 runs (191 to 192 atoms): 314 to 372 s each on 8 vCPUs (AMD EPYC, Intel Xeon).", "relaxations of a reference crystal or molecule in each functional, in our DFT code, 8 runs (1 to 36 atoms): 7 to 52 s each on 8 vCPUs (AMD EPYC).", "a search for forms and paths with the learned potential PET-OMat-S 1.0, which only proposes structures (191 atoms): 2,070 s on 8 vCPUs (AMD EPYC).", "a stretch of the search for the lowest path, which is many r²SCAN relaxations and elastic bands, in our DFT code (191 atoms): 886 s on one H100.", "r²SCAN single points at the full cutoff, on the fine mesh with a search for lower electronic states, and on the coarse mesh, in our DFT code, 6 runs (191 to 192 atoms): 32 to 43 s each on one H100.", "single points in PBEsol, RPBE, optB86b-vdW, in our DFT code, 2 runs (191 to 192 atoms): 31 to 123 s each on one H100.", "a search for single sites' forms with the learned potential PET-OMat-S 1.0, which only proposes structures, 2 runs (191 to 192 atoms): 159 to 722 s each on 4 vCPUs (AMD EPYC).", "r²SCAN relaxations of one site, in our DFT code, 2 runs (191 to 192 atoms): 99 to 740 s each on 8 vCPUs (AMD EPYC, Intel Xeon Platinum 8488C)."]}